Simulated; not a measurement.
{"series": "A radical breaks one of a surface atom's bonds (the etchant: Cl; the surface: amorphous Si₃N₄ with 4.3 F and 4.3 NH per nm²; the site: 1; the atom's end groups at first: F; the atom that the radical attacks: the reacting one; the kind of bond: one to the solid; the earlier steps' gas: HF)", "what_changes": "the number of earlier steps on that atom", "about": "These values are gathered from the members' own records, and the series may have further members that aren't given here. A pair of members is compared in the methods that have both. The methods disagree on it if two put it in opposite orders, each by more than any stated margin, and it's otherwise too close to tell if one is within that margin. Signs are counted likewise. A percentage is null where the mean size is within the margin. Agreement between methods doesn't show that they're right.", "quantities": [{"quantity": "the barrier from the lowest earlier minimum on the surface to the saddle, in eV", "methods_and_checks": ["Plane-wave PAW DFT on slabs in the DFT code, with no zero-point terms. A learned potential proposed the structures, r²SCAN+rVV10 converged them, and any other method is a single point on those. For five abstractions of H from silanes and germane by H or Br atoms in the gas, whose measured activation energies are 0.03 to 0.22 eV, r²SCAN+rVV10 and HSE06-D3(BJ) gave no barrier, and CCSD(T) on r²SCAN+rVV10's paths was 67% too low, so all missed our mark. The highest step of one atom's removal didn't predict the measured activation energies of eight whole etches of Si and SiO₂, and missed our mark. Three of those, all by halogens or their atoms, had a stage for which no path to a stable product was found, and the other five were off by 0.8 eV on average (about 80%). RPBE has no dispersion term, so can put a state that dispersion binds, as it does a large adsorbed molecule, far too high. The methods' agreement is therefore also counted without it."], "members": [{"member": "1, (*N)₂SiF₂, bond to *N (a back bond)", "note": "Its own record lists a doubt. ", "r²SCAN+rVV10": 0.88, "HSE06-D3(BJ)": 0.97, "rev-vdW-DF2": 0.93, "RPBE": 0.79}, {"member": "2, (*N)SiF₃, bond to *N (a back bond)", "note": "Its own record lists a doubt.", "r²SCAN+rVV10": 1.11, "HSE06-D3(BJ)": 1.21, "rev-vdW-DF2": 1.11, "RPBE": 0.7}], "agreement": {"margin": 0.03, "all methods but RPBE": {"on_each_member's_sign": {"agree": 2, "disagree": 0}, "on_each_pair's_order": {"agree": 1, "disagree": 0}}, "all methods": {"on_each_member's_sign": {"agree": 2, "disagree": 0}, "on_each_pair's_order": {"agree": 0, "disagree": 1}}, "HSE06-D3(BJ) against r²SCAN+rVV10": {"on_each_member's_sign": {"agree": 2, "disagree": 0}, "on_each_pair's_order": {"agree": 1, "disagree": 0}, "mean_difference": 0.095, "mean_absolute_difference_as_percent_of_the_mean_size": 9.5, "mean_absolute_difference_in_changes_between_members_as_percent_of_their_mean_size": 4.3}, "rev-vdW-DF2 against r²SCAN+rVV10": {"on_each_member's_sign": {"agree": 2, "disagree": 0}, "on_each_pair's_order": {"agree": 1, "disagree": 0}, "mean_difference": 0.025, "mean_absolute_difference_as_percent_of_the_mean_size": 2.5, "mean_absolute_difference_in_changes_between_members_as_percent_of_their_mean_size": 21.7}, "RPBE against r²SCAN+rVV10": {"on_each_member's_sign": {"agree": 2, "disagree": 0}, "on_each_pair's_order": {"agree": 0, "disagree": 1}, "mean_difference": -0.25, "mean_absolute_difference_as_percent_of_the_mean_size": 25.1, "mean_absolute_difference_in_changes_between_members_as_percent_of_their_mean_size": 139.1}}}, {"quantity": "the largest rise on the whole way from the reactants to the products, any desorption included, in eV", "methods_and_checks": ["Plane-wave PAW DFT on slabs in the DFT code, with no zero-point terms. A learned potential proposed the structures, r²SCAN+rVV10 converged them, and any other method is a single point on those. For five abstractions of H from silanes and germane by H or Br atoms in the gas, whose measured activation energies are 0.03 to 0.22 eV, r²SCAN+rVV10 and HSE06-D3(BJ) gave no barrier, and CCSD(T) on r²SCAN+rVV10's paths was 67% too low, so all missed our mark. The highest step of one atom's removal didn't predict the measured activation energies of eight whole etches of Si and SiO₂, and missed our mark. Three of those, all by halogens or their atoms, had a stage for which no path to a stable product was found, and the other five were off by 0.8 eV on average (about 80%). RPBE has no dispersion term, so can put a state that dispersion binds, as it does a large adsorbed molecule, far too high. The methods' agreement is therefore also counted without it."], "members": [{"member": "1, (*N)₂SiF₂, bond to *N (a back bond)", "note": "Its own record lists a doubt. ", "r²SCAN+rVV10": 0.88, "HSE06-D3(BJ)": 0.97, "rev-vdW-DF2": 0.93, "RPBE": 0.79}, {"member": "2, (*N)SiF₃, bond to *N (a back bond)", "note": "Its own record lists a doubt.", "r²SCAN+rVV10": 1.56, "HSE06-D3(BJ)": 1.67, "rev-vdW-DF2": 1.49, "RPBE": 0.7}], "agreement": {"margin": 0.03, "all methods but RPBE": {"on_each_member's_sign": {"agree": 2, "disagree": 0}, "on_each_pair's_order": {"agree": 1, "disagree": 0}}, "all methods": {"on_each_member's_sign": {"agree": 2, "disagree": 0}, "on_each_pair's_order": {"agree": 0, "disagree": 1}}, "HSE06-D3(BJ) against r²SCAN+rVV10": {"on_each_member's_sign": {"agree": 2, "disagree": 0}, "on_each_pair's_order": {"agree": 1, "disagree": 0}, "mean_difference": 0.1, "mean_absolute_difference_as_percent_of_the_mean_size": 8.2, "mean_absolute_difference_in_changes_between_members_as_percent_of_their_mean_size": 2.9}, "rev-vdW-DF2 against r²SCAN+rVV10": {"on_each_member's_sign": {"agree": 2, "disagree": 0}, "on_each_pair's_order": {"agree": 1, "disagree": 0}, "mean_difference": -0.01, "mean_absolute_difference_as_percent_of_the_mean_size": 4.9, "mean_absolute_difference_in_changes_between_members_as_percent_of_their_mean_size": 17.6}, "RPBE against r²SCAN+rVV10": {"on_each_member's_sign": {"agree": 2, "disagree": 0}, "on_each_pair's_order": {"agree": 0, "disagree": 1}, "mean_difference": -0.475, "mean_absolute_difference_as_percent_of_the_mean_size": 38.9, "mean_absolute_difference_in_changes_between_members_as_percent_of_their_mean_size": 113.2}}}, {"quantity": "the saddle's energy from the gas, in eV", "methods_and_checks": ["Plane-wave PAW DFT on slabs in the DFT code, with no zero-point terms. A learned potential proposed the structures, r²SCAN+rVV10 converged them, and any other method is a single point on those. For five abstractions of H from silanes and germane by H or Br atoms in the gas, whose measured activation energies are 0.03 to 0.22 eV, r²SCAN+rVV10 and HSE06-D3(BJ) gave no barrier, and CCSD(T) on r²SCAN+rVV10's paths was 67% too low, so all missed our mark. The highest step of one atom's removal didn't predict the measured activation energies of eight whole etches of Si and SiO₂, and missed our mark. Three of those, all by halogens or their atoms, had a stage for which no path to a stable product was found, and the other five were off by 0.8 eV on average (about 80%). RPBE has no dispersion term, so can put a state that dispersion binds, as it does a large adsorbed molecule, far too high. The methods' agreement is therefore also counted without it."], "members": [{"member": "1, (*N)₂SiF₂, bond to *N (a back bond)", "note": "Its own record lists a doubt. ", "r²SCAN+rVV10": -0.11, "HSE06-D3(BJ)": 0.1, "rev-vdW-DF2": -0.11, "RPBE": 0.28}, {"member": "2, (*N)SiF₃, bond to *N (a back bond)", "note": "Its own record lists a doubt.", "r²SCAN+rVV10": -0.12, "HSE06-D3(BJ)": 0.13, "rev-vdW-DF2": -0.15, "RPBE": 0.0}], "agreement": {"margin": 0.03, "all methods but RPBE": {"on_each_member's_sign": {"agree": 0, "disagree": 2}, "on_each_pair's_order": {"agree": 0, "disagree": 0, "too_close_to_tell": 1}}, "all methods": {"on_each_member's_sign": {"agree": 0, "disagree": 2}, "on_each_pair's_order": {"agree": 0, "disagree": 0, "too_close_to_tell": 1}}, "HSE06-D3(BJ) against r²SCAN+rVV10": {"on_each_member's_sign": {"agree": 0, "disagree": 2}, "on_each_pair's_order": {"agree": 0, "disagree": 0, "too_close_to_tell": 1}, "mean_difference": 0.23, "mean_absolute_difference_as_percent_of_the_mean_size": 200.0, "mean_absolute_difference_in_changes_between_members_as_percent_of_their_mean_size": null}, "rev-vdW-DF2 against r²SCAN+rVV10": {"on_each_member's_sign": {"agree": 2, "disagree": 0}, "on_each_pair's_order": {"agree": 0, "disagree": 0, "too_close_to_tell": 1}, "mean_difference": -0.015, "mean_absolute_difference_as_percent_of_the_mean_size": 13.0, "mean_absolute_difference_in_changes_between_members_as_percent_of_their_mean_size": null}, "RPBE against r²SCAN+rVV10": {"on_each_member's_sign": {"agree": 0, "disagree": 1, "too_close_to_tell": 1}, "on_each_pair's_order": {"agree": 0, "disagree": 0, "too_close_to_tell": 1}, "mean_difference": 0.255, "mean_absolute_difference_as_percent_of_the_mean_size": 221.7, "mean_absolute_difference_in_changes_between_members_as_percent_of_their_mean_size": null}}}, {"quantity": "the adsorption energy, in eV", "methods_and_checks": ["Plane-wave PAW DFT on slabs in the DFT code, with no zero-point terms. A learned potential proposed the structures, r²SCAN+rVV10 converged them, and any other method is a single point on those. For five abstractions of H from silanes and germane by H or Br atoms in the gas, whose measured activation energies are 0.03 to 0.22 eV, r²SCAN+rVV10 and HSE06-D3(BJ) gave no barrier, and CCSD(T) on r²SCAN+rVV10's paths was 67% too low, so all missed our mark. The highest step of one atom's removal didn't predict the measured activation energies of eight whole etches of Si and SiO₂, and missed our mark. Three of those, all by halogens or their atoms, had a stage for which no path to a stable product was found, and the other five were off by 0.8 eV on average (about 80%). RPBE has no dispersion term, so can put a state that dispersion binds, as it does a large adsorbed molecule, far too high. The methods' agreement is therefore also counted without it."], "members": [{"member": "1, (*N)₂SiF₂, bond to *N (a back bond)", "note": "Its own record lists a doubt. ", "r²SCAN+rVV10": -0.99, "HSE06-D3(BJ)": -0.87, "rev-vdW-DF2": -1.04, "RPBE": -0.52}, {"member": "2, (*N)SiF₃, bond to *N (a back bond)", "note": "Its own record lists a doubt.", "r²SCAN+rVV10": -1.23, "HSE06-D3(BJ)": -1.08, "rev-vdW-DF2": -1.26, "RPBE": -0.7}], "agreement": {"margin": 0.03, "all methods but RPBE": {"on_each_member's_sign": {"agree": 2, "disagree": 0}, "on_each_pair's_order": {"agree": 1, "disagree": 0}}, "all methods": {"on_each_member's_sign": {"agree": 2, "disagree": 0}, "on_each_pair's_order": {"agree": 1, "disagree": 0}}, "HSE06-D3(BJ) against r²SCAN+rVV10": {"on_each_member's_sign": {"agree": 2, "disagree": 0}, "on_each_pair's_order": {"agree": 1, "disagree": 0}, "mean_difference": 0.135, "mean_absolute_difference_as_percent_of_the_mean_size": 12.2, "mean_absolute_difference_in_changes_between_members_as_percent_of_their_mean_size": 12.5}, "rev-vdW-DF2 against r²SCAN+rVV10": {"on_each_member's_sign": {"agree": 2, "disagree": 0}, "on_each_pair's_order": {"agree": 1, "disagree": 0}, "mean_difference": -0.04, "mean_absolute_difference_as_percent_of_the_mean_size": 3.6, "mean_absolute_difference_in_changes_between_members_as_percent_of_their_mean_size": 8.3}, "RPBE against r²SCAN+rVV10": {"on_each_member's_sign": {"agree": 2, "disagree": 0}, "on_each_pair's_order": {"agree": 1, "disagree": 0}, "mean_difference": 0.5, "mean_absolute_difference_as_percent_of_the_mean_size": 45.0, "mean_absolute_difference_in_changes_between_members_as_percent_of_their_mean_size": 25.0}}}, {"quantity": "the reaction energy, in eV", "methods_and_checks": ["Plane-wave PAW DFT on slabs in the DFT code, with no zero-point terms. A learned potential proposed the structures, r²SCAN+rVV10 converged them, and any other method is a single point on those. For five abstractions of H from silanes and germane by H or Br atoms in the gas, whose measured activation energies are 0.03 to 0.22 eV, r²SCAN+rVV10 and HSE06-D3(BJ) gave no barrier, and CCSD(T) on r²SCAN+rVV10's paths was 67% too low, so all missed our mark. The highest step of one atom's removal didn't predict the measured activation energies of eight whole etches of Si and SiO₂, and missed our mark. Three of those, all by halogens or their atoms, had a stage for which no path to a stable product was found, and the other five were off by 0.8 eV on average (about 80%). RPBE has no dispersion term, so can put a state that dispersion binds, as it does a large adsorbed molecule, far too high. The methods' agreement is therefore also counted without it."], "members": [{"member": "1, (*N)₂SiF₂, bond to *N (a back bond)", "note": "Its own record lists a doubt. It's to the lowest product found, which is at another bond or site than the path. The path's own is -0.11 eV in r²SCAN+rVV10.", "r²SCAN+rVV10": -0.85, "HSE06-D3(BJ)": -0.67, "rev-vdW-DF2": -0.77, "RPBE": -0.65}, {"member": "2, (*N)SiF₃, bond to *N (a back bond)", "note": "Its own record lists a doubt.", "r²SCAN+rVV10": 0.33, "HSE06-D3(BJ)": 0.59, "rev-vdW-DF2": 0.23, "RPBE": -0.21}], "agreement": {"margin": 0.03, "all methods but RPBE": {"on_each_member's_sign": {"agree": 2, "disagree": 0}, "on_each_pair's_order": {"agree": 1, "disagree": 0}}, "all methods": {"on_each_member's_sign": {"agree": 1, "disagree": 1}, "on_each_pair's_order": {"agree": 1, "disagree": 0}}, "HSE06-D3(BJ) against r²SCAN+rVV10": {"on_each_member's_sign": {"agree": 2, "disagree": 0}, "on_each_pair's_order": {"agree": 1, "disagree": 0}, "mean_difference": 0.22, "mean_absolute_difference_as_percent_of_the_mean_size": 37.3, "mean_absolute_difference_in_changes_between_members_as_percent_of_their_mean_size": 6.8}, "rev-vdW-DF2 against r²SCAN+rVV10": {"on_each_member's_sign": {"agree": 2, "disagree": 0}, "on_each_pair's_order": {"agree": 1, "disagree": 0}, "mean_difference": -0.01, "mean_absolute_difference_as_percent_of_the_mean_size": 15.3, "mean_absolute_difference_in_changes_between_members_as_percent_of_their_mean_size": 15.3}, "RPBE against r²SCAN+rVV10": {"on_each_member's_sign": {"agree": 1, "disagree": 1}, "on_each_pair's_order": {"agree": 1, "disagree": 0}, "mean_difference": -0.17, "mean_absolute_difference_as_percent_of_the_mean_size": 62.7, "mean_absolute_difference_in_changes_between_members_as_percent_of_their_mean_size": 62.7}}}]}